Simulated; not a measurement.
{"formula": "Sc4Rh3Cu", "space_group": "P4/mmm", "property": "relaxed structure and formation energy", "method": {"name": "r²SCAN", "program": "dft", "known_error": "On alloys and other crystals with few anions or none in our tests, it missed measured formation enthalpies by 0.05 eV per atom and volumes by 1.5% on average. Its competing phases and elements may have used any of our builds. Put on one zero, their energies agreed within 0.13 meV per atom in nine of ten, but about one magnetic run in fifty ended in another state."}, "notes": ["A learned potential took the relaxation's first steps, and DFT finished it. No distortion of lower symmetry was looked for, except any that an order of spins or orbitals brings, so the crystal may be unstable against one.", "The hull is built from a list of measured and predicted phases of these elements, in the same method. Most of those were relaxed by a learned potential and then loosely by DFT, which in a few left the potential's cell as it was.", "In our tests the cohesive energies of 22 transition metals missed by 0.4 eV per atom on average, and a compound carries its elements' errors in proportion.", "The states at the Fermi level are averaged over about 0.1 eV.", "A label such as Sc1 counts that element's sites, in the structure's order.", "The formation energy is relative to hcp Sc (ferromagnetic in r²SCAN, unlike the real metal; the moments lower that metal by about 40 meV per Sc atom), fcc Rh and fcc Cu.", "Our list of phases has no other structure of this formula, so none was compared."], "values": {"formation_energy_eV_per_atom": -0.868, "energy_above_hull_meV_per_atom": 5, "cohesive_energy_eV_per_atom": 5.41, "band_gap_eV": 0.0, "states_at_fermi_level_per_eV_per_atom": 0.39, "unenhanced_sommerfeld_coefficient_mJ_per_K2_per_mol_of_atoms": 0.92, "density_g_per_cm3": 6.87, "volume_Å3_per_atom": 16.68, "magnetic_order": "none", "dimensions_of_bonding": 3, "is_polar": false, "nearest_neighbours_Å": {"Sc–Rh": 2.78, "Sc–Cu": 2.81}, "neighbours": {"Sc1": "8 Rh (4 at 2.78 and 4 at 2.79 Å) and 6 Sc (4 at 3.18, 1 at 3.26 and 1 at 3.27 Å)", "Sc2": "4 Rh at 2.78 Å, 4 Cu at 2.81 Å and 6 Sc (4 at 3.18, 1 at 3.27 and 1 at 3.37 Å)", "Rh1": "8 Sc at 2.78 Å and 6 Rh (4 at 3.18 and 2 at 3.27 Å)", "Rh2": "8 Sc (4 at 2.78 and 4 at 2.79 Å) and 5 Rh (4 at 3.18 and 1 at 3.27 Å)", "Cu": "8 Sc at 2.81 Å and 4 Cu at 3.18 Å"}, "shortest_distances_of_other_pairs_Å": {"Rh–Cu": 3.31}, "lowest_mixture_of_other_formulas": [{"formula": "Sc2RhCu", "space_group": "Pmma", "share_of_atoms": 0.5, "formation_energy_eV_per_atom": -0.671, "structure_is_from": "Alexandria"}, {"formula": "ScRh", "space_group": "Pm-3m", "share_of_atoms": 0.5, "formation_energy_eV_per_atom": -1.075, "structure_is_from": "the Materials Project"}], "energy_above_that_mixture_meV_per_atom": 5}, "structure": {"cell": {"a": 3.184, "c": 13.161}, "sites": [["Sc", "2g", 0, 0, 0.1239], ["Sc", "2g", 0, 0, 0.3721], ["Rh", "1c", 0.5, 0.5, 0], ["Rh", "2h", 0.5, 0.5, 0.2487], ["Cu", "1d", 0.5, 0.5, 0.5]], "relaxed_in": "r²SCAN", "before_relaxation": {"source": "a calculated one from the Alexandria database", "space_group": "P4/mmm", "cell": {"a": 3.212, "c": 13.194}, "sites": [["Sc", "2g", 0, 0, 0.1247], ["Sc", "2g", 0, 0, 0.3741], ["Rh", "1c", 0.5, 0.5, 0], ["Rh", "2h", 0.5, 0.5, 0.2496], ["Cu", "1d", 0.5, 0.5, 0.5]]}}, "notes_on_the_results": {"notes": ["The relaxed crystal is itself among the listed phases, one from Alexandria.", "No lower state came from starting with parallel or opposed spins."]}, "run_times": {"relaxation_and_ground_state": ["The learned potential PET-MAD, first guess at the structure, which DFT may not use (8 atoms): 12 s on 4 vCPUs (Intel Xeon).", "r²SCAN single point, 10 runs: from 7 s (8 atoms, 256 k-points, light settings) to 29 s (16 atoms, 128 k-points, spin-polarised, light settings) on 4 vCPUs (AMD EPYC), summing to 2.9 min.", "r²SCAN single point (16 atoms, 128 k-points, spin-polarised, light settings): 14 s on 16 vCPUs (AMD EPYC).", "r²SCAN relaxation (8 atoms, 256 k-points, 5 steps): 19 s on 4 vCPUs (AMD EPYC).", "r²SCAN relaxation (8 atoms, 676 k-points, 4 steps): 10 s on 16 vCPUs (AMD EPYC).", "r²SCAN single point with band energies (8 atoms, 324 k-points, bands at 175 k-points): 18 s on 4 vCPUs (AMD EPYC).", "Together these used 21 vCPU-minutes."]}}